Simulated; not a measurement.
{"series": "XPS lines: Interstitials at interface 1, in a stack of orthorhombic Hf₀.₅Zr₀.₅O₂ between TiN(111) electrodes, by the element", "what_changes": "the element. The atom with the hole differs too, as each member says", "about": "These values are gathered from the members' own records, and the series may have further members that aren't given here. A pair of members is compared in the methods that have both. The methods disagree on it if two put it in opposite orders, each by more than any stated margin, and it's otherwise too close to tell if one is within that margin. Signs are counted likewise. A percentage is null where the mean size is within the margin. Agreement between methods doesn't show that they're right.", "quantities": [{"quantity": "the change that the defect makes in an atom's Ti 2p binding energy, in eV", "methods_and_checks": ["XPS binding energies by ΔSCF in VASP 6.6.1, with plane waves to 420 eV and PAW potentials, in the meta-GGA r²SCAN, the meta-GGA LAK and the GGA PBEsol, each self-consistent. A binding energy is the total energy with one core electron taken from one atom, less the ground state's, with the atoms held. The valence electrons relax about the hole. The hole is spherical and has no spin, and the other core electrons are frozen, so there are no multiplets, spin–orbit splittings, satellites or widths. The structures were relaxed beforehand in our DFT code's r²SCAN. The runs have the one k-point (¼, ¼, 0), 0.2 eV of Gaussian smearing and no spin. The electron goes to the Fermi level, so the cell stays neutral. The hole's periodic images are removed by this study's own model of a Gaussian charge between grounded plates, with the oxide's calculated optical permittivity. The metal's electrons screen the hole, partly on its own atom, whose gain is counted in the bands within about 1 eV of the Fermi level. Holes are made only in the metal and within about 5.5 Å of it, since in so small a cell a further one and its images can pull the oxide's conduction band down to the Fermi level. The defect has the lowest form that a search found near its site, from starts that were built by rule or proposed by learned potentials. It's named as it was built, and its bonds show what it became. Only a few of the added and near atoms have a hole. Most near ones were picked for a bond to an added atom or for the largest change of their potential in our DFT code, so they aren't typical. The Fermi level sets its charge. Its own images are removed by that model too, with the static permittivity and a charge that is fitted to the far atoms' levels. Each binding energy is calculated as a difference from the same line in a gas, and put on an absolute scale by the measured Ti 2p₃/₂ at 465.4 eV in TiCl₄ (as given in Kahk, Faraday Discuss., 236, 364, 2022). A shift uses no measured value. Against measurements, this study's HSE06 values (r²SCAN's at metals) were off on average by 0.32 eV (28.4%) in 55 shifts of atoms at interfaces or defects (with the right sign in 50 of the 51 of 0.3 eV or more), 0.33 eV (12.1%) in 16 shifts between layers (with the right sign in 16 of the 16 of 0.3 eV or more) and 0.42 eV (42% of a typical shift of 1 eV) in 38 lines counted from another element's or from a metal's Fermi level. Our marks are 25% with nine right signs in ten for each of the first two groups, and 0.5 eV for the third. By those, the first misses. Without GeO₂'s values, whose miss led us to change Ge's PAW file, the first group was 0.29 eV (26.6%) off, and the first misses. 49 more measured values have no calculated one. A measured peak's assignment to a bonding is itself often inferred, and some were measured on another shell, as Ga's and Ge's 3d. As a test of the frozen core, HSE06's shifts between gas molecules were set against all-electron ΔSCF in PySCF: Ti 2p was, in one shift, 0.29 eV (7%) too large. Each value is one atom's, in one small model, and atoms of one bonding differ by a few tenths of an eV in a glass. The core is frozen but for the hole."], "members": [{"member": "interstitial F, 1.1 Å outside the electrode's outer plane at interface 1: Ti132, bonded to the added F, with bonds to three N, two O and one F", "r²SCAN": 0.08, "LAK": 0.05, "PBEsol": 0.12}, {"member": "interstitial H, 1.8 Å into the orthorhombic Hf₀.₅Zr₀.₅O₂ from the electrode's outer plane at interface 1: Ti139, bonded to the added H, with bonds to three N and one H", "r²SCAN": 0.18, "LAK": 0.2, "PBEsol": 0.14}, {"member": "interstitial N, 1.4 Å outside the electrode's outer plane at interface 1: Ti126, bonded to the added N, with bonds to four N and one O", "r²SCAN": 0.27, "LAK": 0.26, "PBEsol": 0.26}, {"member": "interstitial O, 1.4 Å outside the electrode's outer plane at interface 1: Ti126, bonded to the added O, with bonds to three N and two O", "r²SCAN": 0.2, "LAK": 0.19, "PBEsol": 0.22}], "agreement": {"margin": 0.1, "all methods": {"on_each_member's_sign": {"agree": 3, "disagree": 0, "too_close_to_tell": 1}, "on_each_pair's_order": {"agree": 1, "disagree": 0, "too_close_to_tell": 5}}, "LAK against r²SCAN": {"on_each_member's_sign": {"agree": 3, "disagree": 0, "too_close_to_tell": 1}, "on_each_pair's_order": {"agree": 2, "disagree": 0, "too_close_to_tell": 4}, "mean_difference": -0.0075, "mean_absolute_difference_as_percent_of_the_mean_size": 9.6, "mean_absolute_difference_in_changes_between_members_as_percent_of_their_mean_size": null}, "PBEsol against r²SCAN": {"on_each_member's_sign": {"agree": 3, "disagree": 0, "too_close_to_tell": 1}, "on_each_pair's_order": {"agree": 1, "disagree": 0, "too_close_to_tell": 5}, "mean_difference": 0.0025, "mean_absolute_difference_as_percent_of_the_mean_size": 15.1, "mean_absolute_difference_in_changes_between_members_as_percent_of_their_mean_size": null}}}, {"quantity": "the change that the defect makes in an atom's Zr 3d binding energy, in eV", "methods_and_checks": ["XPS binding energies by ΔSCF in VASP 6.6.1, with plane waves to 420 eV and PAW potentials, in the meta-GGA r²SCAN, the meta-GGA LAK and the GGA PBEsol, each self-consistent. A binding energy is the total energy with one core electron taken from one atom, less the ground state's, with the atoms held. The valence electrons relax about the hole. The hole is spherical and has no spin, and the other core electrons are frozen, so there are no multiplets, spin–orbit splittings, satellites or widths. The structures were relaxed beforehand in our DFT code's r²SCAN. The runs have the one k-point (¼, ¼, 0), 0.2 eV of Gaussian smearing and no spin. The electron goes to the Fermi level, so the cell stays neutral. The hole's periodic images are removed by this study's own model of a Gaussian charge between grounded plates, with the oxide's calculated optical permittivity. The metal's electrons screen the hole, partly on its own atom, whose gain is counted in the bands within about 1 eV of the Fermi level. Holes are made only in the metal and within about 5.5 Å of it, since in so small a cell a further one and its images can pull the oxide's conduction band down to the Fermi level. The defect has the lowest form that a search found near its site, from starts that were built by rule or proposed by learned potentials. It's named as it was built, and its bonds show what it became. Only a few of the added and near atoms have a hole. Most near ones were picked for a bond to an added atom or for the largest change of their potential in our DFT code, so they aren't typical. The Fermi level sets its charge. Its own images are removed by that model too, with the static permittivity and a charge that is fitted to the far atoms' levels. Each binding energy is calculated as a difference from the same line in a gas. A shift uses no measured value. Against measurements, this study's HSE06 values (r²SCAN's at metals) were off on average by 0.32 eV (28.4%) in 55 shifts of atoms at interfaces or defects (with the right sign in 50 of the 51 of 0.3 eV or more), 0.33 eV (12.1%) in 16 shifts between layers (with the right sign in 16 of the 16 of 0.3 eV or more) and 0.42 eV (42% of a typical shift of 1 eV) in 38 lines counted from another element's or from a metal's Fermi level. Our marks are 25% with nine right signs in ten for each of the first two groups, and 0.5 eV for the third. By those, the first misses. Without GeO₂'s values, whose miss led us to change Ge's PAW file, the first group was 0.29 eV (26.6%) off, and the first misses. 49 more measured values have no calculated one. A measured peak's assignment to a bonding is itself often inferred, and some were measured on another shell, as Ga's and Ge's 3d. As a test of the frozen core, HSE06's shifts between gas molecules were set against all-electron ΔSCF in PySCF: Zr 3d was, in one shift, 0.09 eV (4%) too large. Each value is one atom's, in one small model, and atoms of one bonding differ by a few tenths of an eV in a glass. The core is frozen but for the hole."], "members": [{"member": "interstitial F, 1.1 Å outside the electrode's outer plane at interface 1: Zr160, bonded to the added F, with bonds to six O and one F", "note": "In r²SCAN, LAK and PBEsol the hole on Zr160 with the defect takes much of an electron from the metal, so its line is a well-screened state's, up to about 1 eV under the poorly screened one. In r²SCAN, LAK and PBEsol the hole on Zr160 in the clean stack takes much of an electron from the metal, so its line is a well-screened state's, up to about 1 eV under the poorly screened one.", "r²SCAN": 0.52, "LAK": 0.54, "PBEsol": 0.43}, {"member": "interstitial H, 1.8 Å into the orthorhombic Hf₀.₅Zr₀.₅O₂ from the electrode's outer plane at interface 1: Zr159, bonded to the added H, with bonds to six O and one H", "note": "In r²SCAN, LAK and PBEsol the hole on Zr159 with the defect takes much of an electron from the metal, so its line is a well-screened state's, up to about 1 eV under the poorly screened one. In r²SCAN, LAK and PBEsol the hole on Zr159 in the clean stack takes much of an electron from the metal, so its line is a well-screened state's, up to about 1 eV under the poorly screened one.", "r²SCAN": 0.39, "LAK": 0.42, "PBEsol": 0.31}, {"member": "interstitial H, 1.8 Å into the orthorhombic Hf₀.₅Zr₀.₅O₂ from the electrode's outer plane at interface 1: Zr164, bonded to the added H, with bonds to four O, one H and one Ti", "note": "In r²SCAN, LAK and PBEsol the hole on Zr164 with the defect takes much of an electron from the metal, so its line is a well-screened state's, up to about 1 eV under the poorly screened one. In r²SCAN, LAK and PBEsol the hole on Zr164 in the clean stack takes much of an electron from the metal, so its line is a well-screened state's, up to about 1 eV under the poorly screened one.", "r²SCAN": 0.08, "LAK": 0.08, "PBEsol": 0.07}, {"member": "interstitial N, 1.4 Å outside the electrode's outer plane at interface 1: Zr154, bonded to the added N, with bonds to four O and one N", "note": "In r²SCAN and PBEsol the hole on Zr154 with the defect takes much of an electron from the metal, so its line is a well-screened state's, up to about 1 eV under the poorly screened one. In r²SCAN, LAK and PBEsol the hole on Zr154 in the clean stack takes much of an electron from the metal, so its line is a well-screened state's, up to about 1 eV under the poorly screened one.", "r²SCAN": 0.37, "LAK": 0.37, "PBEsol": 0.33}, {"member": "interstitial O, 1.4 Å outside the electrode's outer plane at interface 1: Zr154, bonded to the added O, with bonds to five O", "note": "In r²SCAN and PBEsol the hole on Zr154 with the defect takes much of an electron from the metal, so its line is a well-screened state's, up to about 1 eV under the poorly screened one. In r²SCAN, LAK and PBEsol the hole on Zr154 in the clean stack takes much of an electron from the metal, so its line is a well-screened state's, up to about 1 eV under the poorly screened one.", "r²SCAN": 0.33, "LAK": 0.32, "PBEsol": 0.3}], "agreement": {"margin": 0.1, "all methods": {"on_each_member's_sign": {"agree": 4, "disagree": 0, "too_close_to_tell": 1}, "on_each_pair's_order": {"agree": 6, "disagree": 0, "too_close_to_tell": 4}}, "LAK against r²SCAN": {"on_each_member's_sign": {"agree": 4, "disagree": 0, "too_close_to_tell": 1}, "on_each_pair's_order": {"agree": 7, "disagree": 0, "too_close_to_tell": 3}, "mean_difference": 0.008, "mean_absolute_difference_as_percent_of_the_mean_size": 3.6, "mean_absolute_difference_in_changes_between_members_as_percent_of_their_mean_size": 10.6}, "PBEsol against r²SCAN": {"on_each_member's_sign": {"agree": 4, "disagree": 0, "too_close_to_tell": 1}, "on_each_pair's_order": {"agree": 6, "disagree": 0, "too_close_to_tell": 4}, "mean_difference": -0.05, "mean_absolute_difference_as_percent_of_the_mean_size": 14.8, "mean_absolute_difference_in_changes_between_members_as_percent_of_their_mean_size": 22.3}}}, {"quantity": "the change that the defect makes in an atom's O 1s binding energy, in eV", "methods_and_checks": ["XPS binding energies by ΔSCF in VASP 6.6.1, with plane waves to 420 eV and PAW potentials, in the meta-GGA r²SCAN, the meta-GGA LAK and the GGA PBEsol, each self-consistent. A binding energy is the total energy with one core electron taken from one atom, less the ground state's, with the atoms held. The valence electrons relax about the hole. The hole is spherical and has no spin, and the other core electrons are frozen, so there are no multiplets, spin–orbit splittings, satellites or widths. The structures were relaxed beforehand in our DFT code's r²SCAN. The runs have the one k-point (¼, ¼, 0), 0.2 eV of Gaussian smearing and no spin. The electron goes to the Fermi level, so the cell stays neutral. The hole's periodic images are removed by this study's own model of a Gaussian charge between grounded plates, with the oxide's calculated optical permittivity. The metal's electrons screen the hole, partly on its own atom, whose gain is counted in the bands within about 1 eV of the Fermi level. Holes are made only in the metal and within about 5.5 Å of it, since in so small a cell a further one and its images can pull the oxide's conduction band down to the Fermi level. The defect has the lowest form that a search found near its site, from starts that were built by rule or proposed by learned potentials. It's named as it was built, and its bonds show what it became. Only a few of the added and near atoms have a hole. Most near ones were picked for a bond to an added atom or for the largest change of their potential in our DFT code, so they aren't typical. The Fermi level sets its charge. Its own images are removed by that model too, with the static permittivity and a charge that is fitted to the far atoms' levels. Each binding energy is calculated as a difference from the same line in a gas, and put on an absolute scale by the measured O 1s at 539.9 eV in H₂O (as given in Huang, J. Chem. Theory Comput., 20, 7990, 2024). A shift uses no measured value. Against measurements, this study's HSE06 values (r²SCAN's at metals) were off on average by 0.32 eV (28.4%) in 55 shifts of atoms at interfaces or defects (with the right sign in 50 of the 51 of 0.3 eV or more), 0.33 eV (12.1%) in 16 shifts between layers (with the right sign in 16 of the 16 of 0.3 eV or more) and 0.42 eV (42% of a typical shift of 1 eV) in 38 lines counted from another element's or from a metal's Fermi level. Our marks are 25% with nine right signs in ten for each of the first two groups, and 0.5 eV for the third. By those, the first misses. Without GeO₂'s values, whose miss led us to change Ge's PAW file, the first group was 0.29 eV (26.6%) off, and the first misses. 49 more measured values have no calculated one. A measured peak's assignment to a bonding is itself often inferred, and some were measured on another shell, as Ga's and Ge's 3d. Of the shifts in the first two groups, O's 12 were 0.50 eV (32.1%) off. As a test of the frozen core, HSE06's shifts between gas molecules were set against all-electron ΔSCF in PySCF: O 1s was, on average over 15 shifts, 0.02 eV (1%) off. Each value is one atom's, in one small model, and atoms of one bonding differ by a few tenths of an eV in a glass. The core is frozen but for the hole."], "members": [{"member": "interstitial H, 1.8 Å into the orthorhombic Hf₀.₅Zr₀.₅O₂ from the electrode's outer plane at interface 1: O149, 3.0 Å from the defect's centre, with bonds to two Zr and one Ti", "r²SCAN": -0.56, "LAK": -0.58, "PBEsol": -0.52}, {"member": "interstitial N, 1.4 Å outside the electrode's outer plane at interface 1: O142, 3.0 Å from the defect's centre, with bonds to three Ti and one Zr", "r²SCAN": -0.09, "LAK": -0.08, "PBEsol": -0.09}], "agreement": {"margin": 0.1, "all methods": {"on_each_member's_sign": {"agree": 1, "disagree": 0, "too_close_to_tell": 1}, "on_each_pair's_order": {"agree": 1, "disagree": 0}}, "LAK against r²SCAN": {"on_each_member's_sign": {"agree": 1, "disagree": 0, "too_close_to_tell": 1}, "on_each_pair's_order": {"agree": 1, "disagree": 0}, "mean_difference": -0.005, "mean_absolute_difference_as_percent_of_the_mean_size": 4.6, "mean_absolute_difference_in_changes_between_members_as_percent_of_their_mean_size": 6.4}, "PBEsol against r²SCAN": {"on_each_member's_sign": {"agree": 1, "disagree": 0, "too_close_to_tell": 1}, "on_each_pair's_order": {"agree": 1, "disagree": 0}, "mean_difference": 0.02, "mean_absolute_difference_as_percent_of_the_mean_size": 6.2, "mean_absolute_difference_in_changes_between_members_as_percent_of_their_mean_size": 8.5}}}]}